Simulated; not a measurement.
{"formula": "ZrSe2", "space_group": "R-3m", "property": "refractive index and optical absorption", "method": {"name": "r²SCAN+rVV10 by independent particles, moved to HSE06's gap, without excitons, local fields, phonons or spin–orbit coupling", "program": "dft", "known_error": "In our tests on 54 crystals with direct gaps over 1.2 eV, it missed the refractive index measured below the gap by 3% on average, while Abbe numbers were about a quarter too high, and absorption near the edge was often only half the measured."}, "notes": ["Local fields would lower the index and the absorption most for light polarised perpendicular to its layers. In our tests on four layered semiconductors, that index less the one within the layers was 0.2 to 0.6 too high, so a large birefringence may be half the real one, and a small one many times too small or of the wrong sign."], "caution": "Some of these results are doubtful; see the notes after them.", "values": {"refractive_index_at_long_wavelengths": 3.14, "electronic_permittivity": 9.88, "refractive_index_at_589_nm": 4.21, "refractive_index_at_589_nm_by_polarisation": {"across c": 4.57, "along c": 3.44}, "birefringence_at_long_wavelengths": 0.595, "birefringence_at_589_nm": 1.123, "abbe_number": null, "onset_of_direct_absorption_at_1_per_μm_eV": 1.82, "onset_above_band_gap_eV": 0.94, "onset_of_direct_absorption_at_10_per_μm_eV": 1.98, "direct_absorption_at_589_nm_per_μm": 13, "efficiency_of_an_ideal_solar_cell_0.5_μm_thick_by_direct_absorption_percent": 10.0}, "structure": {"cell": {"a": 3.792, "c": 19.043}, "sites": [["Zr", "3a", 0, 0, 0], ["Se", "6c", 0, 0, 0.2511]], "relaxed_in": "r²SCAN+rVV10", "starting_structure": "a calculated one from the Alexandria database"}, "ground_state": {"method": "r²SCAN+rVV10", "program": "dft", "energy_above_hull_meV_per_atom": 10, "magnetic_order": "none"}, "notes_on_the_results": {"notes": ["Every transition is moved up by 0.45 eV, which makes the least direct gap 1.82 eV, as in HSE06. The band gap in HSE06 is 0.89 eV, and without phonons nothing is absorbed between the two.", "The transition across r²SCAN+rVV10's least direct gap, at Γ, is allowed: its Kane energy 2|p|²/m is 2.80 eV, as a mean over polarisations (4.2 across c and 0.07 along c). Several states lie at each end, and the Kane energy is summed over those at one end.", "Some polarisation reaches 1 per μm at 1.82 eV, and at 2.06 eV all of them do, a spread of 0.24 eV. By axis, it is first reached at 1.82 eV across c and 2.06 eV along c.", "Up to 9 eV, the mean ε₂, smoothed, has peaks of 23 at 2.6 eV, 11 at 5.5 eV and 10 at 6.4 eV.", "Light of 589 nm lies above the direct gap, so the index there is the real part of a complex one, which we haven't tested and which can change fast with the wavelength. The mean index rises by 0.3378 from 656 to 486 nm, for an Abbe number of 9.5, which doesn't count, since the crystal absorbs at or near those wavelengths.", "Sunlight (AM1.5G) offers 52.1 mA/cm² above the band gap of 0.89 eV, of which a film 500 nm thick on a mirror, with no reflection at its front, absorbs 18.9 by direct transitions. With only the radiative loss of a perfect absorber with that gap, a film's efficiency would be 10.0%. With so indirect a gap a real film also absorbs with a phonon's help, as silicon does, and could be far more efficient.", "Spin–orbit coupling, which is left out, narrows the least direct gap by 0.19 eV, and may move the onsets by as much.", "The onsets share the error of HSE06's gap. In our tests on 27 semiconductors to which it gave under 1 eV, HSE06 missed the measured gap by 0.2 eV on average.", "The remaining notes are on the crystal's structure and ground state.", "The crystal lies 10 meV per atom above another structure of this formula, one from the Materials Project in space group P-3m1.", "At its size, the gap in r²SCAN+rVV10 is typically 20 to 40% too narrow, by our tests, and can be under half the real one."]}, "run_times": {"this_property": ["HSE06 single point with band energies (3 atoms, 196 k-points, bands at 2 k-points): 23 s on 16 vCPUs (AMD EPYC).", "r²SCAN+rVV10 single point with independent-particle optics, 2 runs (3 atoms, 500 k-points): 9 s (1 k-point for the optics, 11 empty bands) and 3.4 min (21 empty bands) on 4 vCPUs (AMD EPYC).", "Together these used 20 vCPU-minutes."]}}